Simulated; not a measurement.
{"molecule": "AlMe3(PMe3)", "what": "How trimethyl(trimethylphosphine)aluminium ionises, takes up an electron and breaks into ions, in the gas", "formula": "C6H18AlP", "ligands": {"Me": "methyl", "PMe3": "trimethylphosphine"}, "about": "Each species is calculated as one molecule in vacuum, in its lowest form found. Molecules are chosen to fill series, and some have never been made.", "series": ["The ions of MMe3(PMe3), in the gas", "The ions of Al(PMe3)X3, in the gas", "The ions of AlMe3L (L neutral), in the gas", "Ions by the loss of Me from MMe3(PMe3), in the gas", "Ions by the loss of X from Al(PMe3)X3, in the gas", "Ions by the loss of Me from AlMe3L (L neutral), in the gas", "Ions by the loss of PMe3 from MMe3(PMe3), in the gas", "Ions by the loss of PMe3 from Al(PMe3)X3, in the gas", "Ions by the loss of L from AlMe3L (L neutral), in the gas"], "method": {"program": "PySCF 2.15.1, with density fitting. Our own code converges most of its orbitals, by direct minimisation, moves the atoms, and does some of its sums in a faster order.", "structures": "Relaxed in ωB97X-D3(BJ) and def2-TZVP (def2-SVP on C and H past 12 atoms), with core potentials beyond Kr, and with diffuse s and p functions for an anion. Differences of its forces gave the harmonic vibrations. Hirshfeld's charges and spins rest on spherical, spin-restricted Hartree–Fock atoms in their ground configurations, with fractional fillings.", "search": "A neutral's shapes, conformers and spins were searched with the learned potential OrbMol-v2, and then with DFT. Each ion was relaxed in its likely spins, first in def2-SVP, from the neutral's structure, from forms that the potential proposed and, with up to 8 atoms, from stretched and bent ones. It's the lowest form that any start reached, even if its bonds changed. Other isomers weren't searched for, and may lie lower.", "energies": "Differences of single points on those structures, with all electrons and scalar relativity (X2C), in x2c-TZVPPall with diffuse s, p and d functions (on H, x2c-TZVPall with a diffuse s). Each electronic state is the lowest found in ωB97X-D3(BJ), and the other methods start from it. Open shells are unrestricted, and so is a singlet where that was found to lower it. The main method is ωB97M-V, whose VV10 term is added after convergence, and B2GP-PLYP is a double hybrid. Each species has the spin that is lowest in ωB97M-V, unless all three other functionals put another lower. PBE0, and r²SCAN more so, tend to spread a hole or an extra electron too widely, which makes such ions too stable. An anion counts only if it holds its electron, in ωB97M-V and at its own structure, since the energy of one that doesn't depends on the basis.", "CCSD(T)": "On BHandHLYP's determinant of the same state, in x2c-QZVPPall with diffuse s to f functions (on H, x2c-TZVPPall with diffuse s and p). The empty orbitals are cut to the natural ones with fillings over about 10⁻⁴, and MP2 adds the rest. The valence is correlated, with the outer core of groups 1 to 12 and the filled d shell of groups 13 and 14. It isn't extrapolated to a complete basis.", "shared_terms": "Every method's value includes the same spin–orbit shift, from two-component X2C with Boettger's screening, in a split-valence basis, with 30% exact and 70% non-collinear Slater exchange, whose spin part is scaled where a transition metal's spin would otherwise change. In tests that scaling itself lowered a state by up to 0.14 eV (2% of an ionisation energy), and which states had it isn't recorded. The shift can also miss much of a degenerate level's lowering, which matters most in small radicals of heavy metals. Adiabatic values and thresholds are for 0 K, with the same unscaled zero-point energies. Vertical ones have none. An affinity is positive where the anion lies below the neutral.", "neutrals_whose_search_was_refined_in_PBE0-D3(BJ)_in_dft": ["AlMe3(PMe3)", "CH3", "AlMe3", "PMe3"]}, "checks_against_measurements": ["On 58 measured vertical ionisation energies of main-group molecules (all closed-shell, and mostly halides, hydrides and organics), ωB97M-V is off by a mean of 0.14 eV (1.3%), which passes the limit of 3% that was set beforehand, as do its trends. It had no case like this one, so this counts as unchecked.", "On 34 measured adiabatic ionisation energies of main-group molecules (mostly small hydrides, halides and alkyls, and none of Ga, In, Sn or Zn), ωB97M-V is off by a mean of 0.16 eV (1.6%), which passes the limit of 3% that was set beforehand, as do its trends. It had no case like this one, so this counts as unchecked.", "On 16 measured thresholds of dissociative ionisation (of halomethanes, three hydrides and three carbonyls), ωB97M-V is off by a mean of 0.25 eV (2.1%), which passes the limit of 3% that was set beforehand, as do its trends. It had no case like this one, so this counts as unchecked.", "Vertical affinities and the other thresholds have no check of their own."], "check_of_the_search": "120 of these molecules, of up to 25 atoms, were drawn at random and calculated again from other starts, with twice the search. Of 63 main-group ones, 59 kept their ionisation energies and adiabatic affinity within 0.05 eV (about 0.5% of an ionisation energy), and in 1 a value changed by over 0.2 eV or only one search found the ion. Of 57 with a transition metal, 54 kept their ionisation energies and adiabatic affinity within 0.05 eV (about 0.5% of an ionisation energy), and in none a value changed by over 0.2 eV or only one search found the ion.", "check_in_a_second_code": "Psi4 1.11 repeated ωB97M-V's single points for 56 small molecules drawn at random, from its own first guess and with no search for the electronic state. Of 99 adiabatic ionisation energies and affinities, 88 agree within 0.02 eV (about 0.2% of an ionisation energy, or 1% of an affinity), and 9 differ by over 0.1 eV. In 8 of those Psi4's total energies are the higher, as they would be if it stopped in a higher state. The median difference is 0.3 meV. ", "ionisation": {"vertical_ionisation_energy": {"eV": {"ωB97M-V": 8.77, "PBE0-D3(BJ)": 8.43, "r²SCAN-D4": 8.21, "B2GP-PLYP-D3(BJ)": 8.74, "CCSD(T)": 8.89}, "agreement": "They agree on its sign, and span 0.68 eV (8% of ωB97M-V's).", "of_which_eV": {"spin–orbit": 0.0}}, "adiabatic_ionisation_energy": {"eV": {"ωB97M-V": 7.73, "PBE0-D3(BJ)": 7.54, "r²SCAN-D4": 7.46, "B2GP-PLYP-D3(BJ)": 7.64, "CCSD(T)": 7.78}, "agreement": "They agree on its sign, and span 0.32 eV (4% of ωB97M-V's).", "of_which_eV": {"zero-point": -0.04, "spin–orbit": 0.0}}, "the_ion's_relaxation_from_the_neutral's_structure_in_ωB97M-V_eV": -1.01, "the_orbital_that_is_emptied_in_ωB97M-V": {"percent_on": {"C 2p": 76, "Al 3p": 9, "H 1s": 6, "C 2s": 5}, "rms_radius_Å": 2.0, "without_that_electron_it_is_a": "doublet"}}, "attachment": {"notes": ["At the neutral's structure, AlMe3(PMe3)⁻ isn't bound in these calculations, so no vertical affinity is given.", "No form of AlMe3(PMe3)⁻ was found that holds its electron and lies less than 1 eV above AlMe3(PMe3), in ωB97X-D3(BJ) and without zero-point energy.", "With its dipole of 5.2 D in ωB97M-V, the neutral may hold an electron very weakly at its own structure, farther out than these bases reach."]}, "breaking": {"a_threshold_is": "The least energy that an electron has to bring, for two parts at rest in their lowest forms. An ion can appear later than that, since no barrier or rate of breaking is calculated, and attachment happens only at the molecule's resonances, which aren't calculated either. A negative threshold means that the step gives out energy. To break a bond into neutrals or an ion pair, an electron usually has to excite the molecule first, which can take several eV more than the energy given. Only the breaks that are listed were calculated, and another, such as one within a ligand or the loss of H2 or HX, may need less.", "breaks": [{"parts": [{"species": "AlMe2(PMe3)", "name": "dimethyl(trimethylphosphine)aluminium", "spins": {"AlMe2(PMe3)": "doublet"}, "notes": ["Its ions weren't calculated here."]}, {"species": "CH3", "name": "methyl radical", "spins": {"CH3": "doublet", "CH3⁺": "singlet", "CH3⁻": "singlet"}, "in_ωB97M-V_eV": {"adiabatic ionisation energy": 9.74, "adiabatic electron affinity": 0.05}}], "thresholds": [{"bond dissociation energy at 0 K": "AlMe3(PMe3) → AlMe2(PMe3) + CH3", "eV": {"ωB97M-V": 3.69, "PBE0-D3(BJ)": 3.4, "r²SCAN-D4": 3.24, "B2GP-PLYP-D3(BJ)": 3.51, "CCSD(T)": 3.55}, "agreement": "They agree on its sign, and span 0.45 eV (12% of ωB97M-V's).", "of_which_eV": {"zero-point": -0.16, "spin–orbit": 0.0}}, {"dissociative ionisation": "e⁻ + AlMe3(PMe3) → AlMe2(PMe3) + CH3⁺ + 2 e⁻", "eV": {"ωB97M-V": 13.43, "PBE0-D3(BJ)": 13.39, "r²SCAN-D4": 13.39, "B2GP-PLYP-D3(BJ)": 13.28, "CCSD(T)": 13.36}, "agreement": "They agree on its sign, and span 0.15 eV (1% of ωB97M-V's).", "of_which_eV": {"zero-point": -0.12, "spin–orbit": 0.0}, "dissociation_energy_of_AlMe3(PMe3)⁺_into_these_in_ωB97M-V_eV": 5.7}, {"dissociative attachment": "e⁻ + AlMe3(PMe3) → AlMe2(PMe3) + CH3⁻", "eV": {"ωB97M-V": 3.64, "PBE0-D3(BJ)": 3.47, "r²SCAN-D4": 3.37, "B2GP-PLYP-D3(BJ)": 3.56, "CCSD(T)": 3.5}, "agreement": "They agree on its sign, and span 0.27 eV (7% of ωB97M-V's).", "of_which_eV": {"zero-point": -0.19, "spin–orbit": 0.0}}]}, {"parts": [{"species": "AlMe3", "name": "trimethylaluminium (TMA)", "spins": {"AlMe3": "singlet", "AlMe3⁺": "doublet", "AlMe3⁻": "doublet"}, "in_ωB97M-V_eV": {"adiabatic ionisation energy": 8.9, "adiabatic electron affinity": -0.19}}, {"species": "PMe3", "name": "trimethylphosphine", "spins": {"PMe3": "singlet", "PMe3⁺": "doublet"}, "in_ωB97M-V_eV": {"adiabatic ionisation energy": 7.79}, "notes": ["No form of PMe3⁻ was found that holds its electron and lies less than 1 eV above PMe3, in ωB97X-D3(BJ) and without zero-point energy."]}], "thresholds": [{"bond dissociation energy at 0 K": "AlMe3(PMe3) → AlMe3 + PMe3", "eV": {"ωB97M-V": 0.86, "PBE0-D3(BJ)": 1.01, "r²SCAN-D4": 0.97, "B2GP-PLYP-D3(BJ)": 0.96, "CCSD(T)": 0.92}, "agreement": "They agree on its sign, and span 0.15 eV (17% of ωB97M-V's).", "of_which_eV": {"zero-point": -0.06, "spin–orbit": 0.0}}, {"dissociative ionisation": "e⁻ + AlMe3(PMe3) → AlMe3⁺ + PMe3 + 2 e⁻", "eV": {"ωB97M-V": 9.76, "PBE0-D3(BJ)": 9.76, "r²SCAN-D4": 9.63, "B2GP-PLYP-D3(BJ)": 9.8, "CCSD(T)": 9.89}, "agreement": "They agree on its sign, and span 0.26 eV (3% of ωB97M-V's).", "of_which_eV": {"zero-point": -0.1, "spin–orbit": 0.0}, "dissociation_energy_of_AlMe3(PMe3)⁺_into_these_in_ωB97M-V_eV": 2.03}, {"dissociative ionisation": "e⁻ + AlMe3(PMe3) → AlMe3 + PMe3⁺ + 2 e⁻", "eV": {"ωB97M-V": 8.66, "PBE0-D3(BJ)": 8.59, "r²SCAN-D4": 8.48, "B2GP-PLYP-D3(BJ)": 8.64, "CCSD(T)": 8.76}, "agreement": "They agree on its sign, and span 0.28 eV (3% of ωB97M-V's).", "of_which_eV": {"zero-point": -0.07, "spin–orbit": 0.0}, "dissociation_energy_of_AlMe3(PMe3)⁺_into_these_in_ωB97M-V_eV": 0.93}, {"dissociative attachment": "e⁻ + AlMe3(PMe3) → AlMe3⁻ + PMe3", "eV": {"ωB97M-V": 1.06, "PBE0-D3(BJ)": 1.01, "r²SCAN-D4": 0.91, "B2GP-PLYP-D3(BJ)": 1.08, "CCSD(T)": 0.95}, "agreement": "They agree on its sign, and span 0.17 eV (16% of ωB97M-V's).", "of_which_eV": {"zero-point": -0.1, "spin–orbit": 0.0}}, {"ion pair": "e⁻ + AlMe3(PMe3) → AlMe3⁻ + PMe3⁺ + e⁻", "eV": {"ωB97M-V": 8.85, "PBE0-D3(BJ)": 8.58, "r²SCAN-D4": 8.42, "B2GP-PLYP-D3(BJ)": 8.76, "CCSD(T)": 8.79}, "agreement": "They agree on its sign, and span 0.43 eV (5% of ωB97M-V's).", "of_which_eV": {"zero-point": -0.11, "spin–orbit": 0.0}}]}], "notes": ["Some or all of the channels that give an ion of AlMe2(PMe3) are missing here, and they may need much less than those given."]}, "structures": [{"species": "AlMe3(PMe3)", "spin": "singlet", "in_ωB97X-D3(BJ)": {"parts": [{"part": "Al", "count": 1, "Hirshfeld_charge_e": 0.37}, {"part": "Me", "count": 3, "distances_Å": {"Al–C": 1.983}, "Hirshfeld_charge_e": -0.24}, {"part": "PMe3", "count": 1, "distances_Å": {"Al–P": 2.455}, "Hirshfeld_charge_e": 0.37}], "angles_degrees": {"C–Al–C": [117], "C–Al–P": [100]}, "zero_point_energy_eV": 6.04, "atoms_Å": "Al 0.000 0.000 0.000; C 0.973 -1.353 -1.075; H 0.664 -2.378 -0.802; H 0.785 -1.251 -2.159; H 2.067 -1.309 -0.925; C -1.915 0.291 -0.426; H -2.319 1.211 0.035; H -2.538 -0.542 -0.053; H -2.103 0.358 -1.513; C 0.551 0.221 1.892; H 1.647 0.284 2.012; H 0.116 1.123 2.359; H 0.221 -0.636 2.507; C 0.368 3.582 -0.167; P 0.953 2.052 -0.952; C 0.599 2.292 -2.718; C 2.764 2.157 -0.841; H -0.727 3.635 -0.259; H 0.619 3.554 0.903; H 0.817 4.477 -0.625; H 0.994 1.434 -3.282; H -0.491 2.321 -2.862; H 1.045 3.221 -3.104; H 3.062 2.097 0.216; H 3.148 3.092 -1.277; H 3.204 1.299 -1.369"}}, {"species": "AlMe3(PMe3)⁺", "spin": "doublet", "⟨S²⟩_in_ωB97M-V": 0.75, "starts_relaxed": {"by the learned potential": 24, "by DFT": 3}, "in_ωB97X-D3(BJ)": {"parts": [{"part": "Al", "count": 1, "Hirshfeld_charge_e": 0.47, "Hirshfeld_spin": 0.12}, {"part": "Me", "count": 2, "distances_Å": {"Al–C": 1.938}, "Hirshfeld_charge_e": -0.13, "Hirshfeld_spin": 0.04}, {"part": "Me", "count": 1, "distances_Å": {"Al–C": 2.374}, "Hirshfeld_charge_e": 0.24, "Hirshfeld_spin": 0.78}, {"part": "PMe3", "count": 1, "distances_Å": {"Al–P": 2.416}, "Hirshfeld_charge_e": 0.55, "Hirshfeld_spin": 0.02}], "angles_degrees": {"C–Al–C": [99, 133], "C–Al–P": [97, 110]}, "zero_point_energy_eV": 6.0, "atoms_Å": "Al 0.000 0.000 0.000; C 1.073 -1.542 -0.475; H 0.690 -2.467 -0.013; H 1.043 -1.696 -1.569; H 2.133 -1.439 -0.190; C -1.910 0.309 0.126; H -2.167 1.246 0.647; H -2.426 -0.515 0.643; H -2.344 0.370 -0.889; C 0.569 0.177 2.298; H 1.661 0.176 2.210; H 0.054 1.112 2.538; H 0.079 -0.764 2.575; C 0.548 3.514 0.136; P 1.105 2.024 -0.722; C 0.761 2.297 -2.478; C 2.905 1.972 -0.563; H -0.542 3.613 0.035; H 0.801 3.453 1.204; H 1.031 4.406 -0.292; H 1.128 1.444 -3.068; H -0.323 2.394 -2.634; H 1.258 3.215 -2.827; H 3.189 1.876 0.495; H 3.354 2.891 -0.969; H 3.300 1.105 -1.113"}}], "run_times": ["ωB97X-D3(BJ) relaxations of a neutral species, with its vibrations, and its single points in four functionals and with spin–orbit coupling, and its ions at that structure, its Hartree–Fock orbitals and its dipole in small fields, in PySCF (26 atoms): 1,311 s on 8 vCPUs (AMD EPYC).", "CCSD(T) in a quadruple-zeta basis, in PySCF, 3 runs (26 atoms): 999 to 9,782 s each on 32 vCPUs (AMD EPYC, Intel Xeon).", "search over the ions' shapes, conformers and spins, with the learned potential OrbMol-v2, 4 runs (4 to 26 atoms): 24 to 65 s each on 4 vCPUs (AMD EPYC, Intel Xeon).", "ωB97X-D3(BJ) relaxations of a cation, with its vibrations, and its single points in four functionals and with spin–orbit coupling, in PySCF (26 atoms): 1,601 s on 8 vCPUs (AMD EPYC).", "ωB97X-D3(BJ) relaxations of an anion, in PySCF (26 atoms): 561 s on 8 vCPUs (AMD EPYC).", "search over shapes, conformers and spins, with the learned potential OrbMol-v2 (22 atoms): 66 s on 4 vCPUs (AMD EPYC).", "ωB97X-D3(BJ) relaxations of a neutral species, with its vibrations, and its single points in four functionals and with spin–orbit coupling, in PySCF (22 atoms): 795 s on 8 vCPUs (AMD EPYC).", "CCSD(T) in a quadruple-zeta basis, in PySCF (22 atoms): 6,269 s on 16 vCPUs (AMD EPYC).", "ωB97X-D3(BJ) relaxations of a neutral species, with its vibrations, and its single points in four functionals and with spin–orbit coupling, and its ions at that structure, its Hartree–Fock orbitals and its dipole in small fields, in PySCF, 3 runs (4 to 13 atoms): 35 to 355 s each on 4 vCPUs (AMD EPYC).", "CCSD(T) in a quadruple-zeta basis, in PySCF, 3 runs (4 atoms): 9 to 14 s each on 4 vCPUs (AMD EPYC).", "ωB97X-D3(BJ) relaxations of a cation, with its vibrations, and its single points in four functionals and with spin–orbit coupling, in PySCF, 3 runs (4 to 13 atoms): 17 to 345 s each on 4 vCPUs (AMD EPYC).", "ωB97X-D3(BJ) relaxations of an anion, with its vibrations, and its single points in four functionals and with spin–orbit coupling, in PySCF, 2 runs (4 to 13 atoms): 29 to 368 s each on 4 vCPUs (AMD EPYC).", "CCSD(T) in a quadruple-zeta basis, in PySCF, 5 runs (13 atoms): 243 to 410 s each on 8 vCPUs (AMD EPYC).", "ωB97X-D3(BJ) relaxations of an anion, in PySCF (13 atoms): 48 s on 4 vCPUs (AMD EPYC)."]}